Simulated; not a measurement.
{"formula": "HfGeO4", "space_group": "I4_1/a", "property": "point defect", "of": {"defect": "Tb on Hf's site"}, "method": {"name": "HSE06 supercell at one k-point, with the atoms relaxed from where r²SCAN left them after a search in PBEsol, and corrected for its size, with r²SCAN's changes of energy in a larger supercell of 192 atoms, with the 4f electrons of Tb held in the core, as many as Tb³⁺ has", "program": "VASP 6.6.1, with our DFT code for the band gap and the permittivities, and pydefect 0.10.1 for the correction", "known_error": "This sort of defect wasn't checked systematically, but donors' levels deeper than 0.1 eV were 0.3 eV from measured ones on average, and anion vacancies' 0.5 eV; any level at which the 4f shell of Tb gains or loses an electron is missing, and so is any charge that needs one; it binds localised holes less deeply than our study in r²SCAN, by up to 2 eV in the widest gaps; those tests had no larger supercell and no relaxation in the hybrid."}, "notes": ["Charges from +1 to −1 were calculated, in a supercell of 96 atoms whose images lie 9.7 Å apart. There, at one mean-value k-point, away from Γ, VASP relaxed 16 defect structures with PBEsol, and then, with r²SCAN, the best at each charge that the defect held. A relaxation stops, often at its first step in the second functional, once it is predicted to gain under 4 meV more in the first or 8 meV in the second, and that gain is counted. One that runs out of steps may have up to 50 meV left. The size correction (after Kumagai and Oba) uses a static permittivity of 13.9 to 17.3 by axis.", "The 4f electrons of Tb are held in the core, so any band edge, level or trapping that they would bring is left out.", "This Tb has no valence electron left to give once the defect's charge is −1, so at +1 the further holes are on the host's atoms. Only the nearest neighbours are listed, so longer bonds may be left out.", "The remaining notes are on the crystal's structure and ground state.", "The gap in r²SCAN is typically 20 to 30% too narrow, by our tests."], "caution": "Some of these results are doubtful; see the notes after them.", "structure": {"origin_choice": 2, "cell": {"a": 4.854, "c": 10.52}, "sites": [["Hf", "4a", 0, 0.25, 0.125], ["Ge", "4b", 0, 0.25, 0.625], ["O", "16f", 0.1725, 0.0183, 0.2933]], "relaxed_in": "r²SCAN", "starting_structure": "a measured one from the Crystallography Open Database"}, "values": {"host_band_gap_eV": 6.24, "stable_charges": [1, -1], "transition_levels": [{"charges": "+1/-1", "above_valence_band_eV": 0.76, "below_conduction_band_eV": 5.48}]}, "ground_state": {"method": "r²SCAN", "program": "our DFT code", "energy_above_hull_meV_per_atom": 0, "magnetic_order": "none"}, "notes_on_the_results": {"notes": ["VASP then relaxed the perfect cell and four of the defect's structures in HSE06, on the same lattice. The perfect cell's atoms hardly moved. The valence-band top is the perfect cell's highest level, moved by r²SCAN's step from its k-point to the true top. The gap of 6.24 eV is HSE06's by our DFT code on r²SCAN's structure, plus the 0.03 eV by which relaxing widened it at the cell's k-point. These values leave out spin–orbit coupling, which hardly changes the ground state's gap.", "With r²SCAN, VASP also relaxed the states that are stable or nearly so in a larger supercell, of 192 atoms whose images lie 13.7 Å apart, and corrected them likewise. That changed their energies by +0.04 eV at +1, +0.03 eV at 0 and 0.00 eV at −1. HSE06 wasn't run in that cell, and its energies at those charges are given the same changes.", "As the Fermi level rises through the gap, the defect's charge goes from +1 to −1. (+1/−1) lies 0.76 eV above the valence-band top and 5.48 eV below the conduction-band bottom. It takes more than one electron at once (negative U), and there the charge 0 lies 0.15 eV higher.", "Counting from the valence-band top, the study from r²SCAN's energies, in HSE06's gap of 6.21 eV on r²SCAN's structure, has (+1/0) unsettled at 0.28 eV; (0/−1) at 0.98 eV. That study's energy at a charge of 0 isn't plain r²SCAN's, whose self-interaction tends to spread a carrier. The trapped hole's energy is taken from its orbital, as calculated in the same structure without that carrier.", "At a charge of −1, it has 8 O at 2.27 to 2.35 Å, where Hf had 8 O at 2.13 to 2.26 Å. At a charge of +1, it has 8 O at 2.20 to 2.40 Å, where Hf had 8 O at 2.13 to 2.26 Å, and one O atom has moved 1.2 Å off its site, and two O have formed a bond of 1.46 Å.", "The defect's own relaxation in HSE06 gained 0.06 eV at +1, 0.02 eV at 0 and 0.01 eV at −1. With self-interaction taken out, the study in r²SCAN traps a hole 0.98 eV from the valence-band top, at a charge of 0. Methods can differ by half an eV or more on such a carrier, even on one structure.", "The following capture's numbers are only for information, and aren't settled, since one of its two states isn't counted as stable. At a charge of 0 the defect can capture an electron from the conduction-band bottom, which frees 5.63 eV. The atoms then move, by 3.1 amu^½ Å in mass-weighted distance, and give 1.49 eV to phonons, so the emission peaks at 4.14 eV. Of that relaxation, 0.30 eV is the correction for the cell's size, mostly for the ions' polarisation beyond it. The motion and its forces are only those within the cell. By the forces that set off that motion, the phonons' mean energy is 60 meV, and so the Huang–Rhys factor is 25. That makes the band 0.71 eV wide at half its height in the cold, and 0.78 eV at 300 K. The two states' parabolas cross 2.9 eV up, which is the classical barrier to capture without light. Any error in HSE06's gap passes into these energies. This capture is at the level (0/−1), 0.61 eV above the valence-band top and 5.63 eV below the conduction-band bottom. That isn't among the levels above, since the state at a charge of 0 misses being stable by 0.15 eV where it comes nearest. In that state, with one unpaired electron and 84% of the atoms' spin on two O, it has 8 O at 2.25 to 2.47 Å, where Hf had 8 O at 2.13 to 2.26 Å.", "HSE06 often makes so wide a gap too narrow, by a few tenths of an eV or, in the widest, by over 2 eV, so levels may lie further from one edge or both than is given, and one just inside the true gap may be missed."]}, "run_times": {"this_property": ["Our DFT code, r²SCAN single point (12 atoms, 75 k-points): 5 s on 4 vCPUs (Intel Xeon 6975P-C).", "Our DFT code, HSE06 single point with band energies (12 atoms, 4×4×4 k-mesh, bands at 2 k-points): 31 s on 16 vCPUs (AMD EPYC).", "Our DFT code, r²SCAN single point with band energies (12 atoms, 147 k-points, bands at 4 k-points): 5 s on 4 vCPUs (Intel Xeon 6975P-C).", "Our DFT code, r²SCAN DFPT Γ-point phonons, permittivity and Born charges with their ground state (12 atoms, 75 k-points, further k-points of its own for the field's response): 48 s on 4 vCPUs (Intel Xeon 6975P-C).", "pydefect, finite-size charge corrections, 28 runs: 1 to 5 s each on 4 vCPUs, summing to 81 s.", "Its runs, timed or not, include those on the perfect crystal, and the semilocal search for the defect's structures."]}}